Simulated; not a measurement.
{"formula": "Sc2CoAgC", "space_group": "P4/mmm", "property": "plasma frequency and Fermi velocity", "method": {"name": "r²SCAN", "program": "The DFT code and BoltzTraP2 26.3.1", "known_error": "In our tests on 28 metals, its plasma frequencies missed the measured ones by 13% in the median and were mostly too high, most of all in the magnets Fe and FeSn, at 1.7 and 2.6 times the measured."}, "notes": ["BoltzTraP2 interpolated the bands from 2145 irreducible k-points. The sums over the Fermi surface are at 300 K, without spin–orbit coupling. The plasma frequency is Drude's, unscreened. All electrons are taken to have one mean free path λ, which isn't calculated. Correlations that make electrons heavier are left out.", "These are the figures of the magnetic order that is given, and can change much with that order.", "The remaining notes are on the crystal's structure and ground state.", "r²SCAN puts the magnetic metals Cr, Fe and Co too low in energy beside many of their compounds, so one that has been made can seem unstable, most of all where that element is among its competing phases.", "r²SCAN can give a metal moments that are too large, or that the real one lacks, and can choose the wrong order."], "values": {"plasma_frequency_eV": 2.91, "rms_fermi_velocity_1e5_m_per_s": 3.8, "resistivity_times_mean_free_path_1e-16_ohm_m2": 24.1, "lowest_plasma_frequency_eV": 2.83, "highest_plasma_frequency_eV": 2.94, "resistivity_times_mean_free_path_along_best_axis_1e-16_ohm_m2": 24.0, "resistivity_times_mean_free_path_along_worst_axis_1e-16_ohm_m2": 24.2}, "structure": {"cell": {"a": 4.618, "c": 3.61}, "sites": [["Sc", "2e", 0, 0.5, 0.5], ["Co", "1a", 0, 0, 0], ["Ag", "1c", 0.5, 0.5, 0], ["C", "1b", 0, 0, 0.5]], "relaxed_in": "r²SCAN", "starting_structure": "a calculated one from the Open Quantum Materials Database"}, "ground_state": {"method": "r²SCAN", "program": "dft", "energy_above_hull_meV_per_atom": 16, "magnetic_order": "antiferromagnetic"}, "notes_on_the_results": {"notes": ["The plasma frequency is 2.94 eV in the ab plane and 2.83 along c, with a root mean square of 2.91. On their own k-mesh, these sums have 0.34 states per eV and atom at the Fermi level.", "The resistivity times λ is 24.2 × 10⁻¹⁶ Ω m² in the ab plane and 24.0 along c, with a harmonic mean of 24.1."]}, "run_times": {"this_property": ["r²SCAN single point with band energies, 12 runs (10 atoms, 576 k-points, spin-polarised): from 16 s (bands at 60 k-points) to 45 s (bands at 715 k-points) on 16 vCPUs (AMD EPYC), summing to 6.2 min.", "BoltzTraP2, band interpolation and Boltzmann transport, 5 runs (10 atoms, 14 bands): from 5 s (60 irreducible k-points) to 42 s (2,145 irreducible k-points) on 4 vCPUs (AMD EPYC), summing to 66 s.", "Together these used 1.7 vCPU-hours."]}}